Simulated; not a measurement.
{"material": "amorphous SiO₂/largely crystalline HfO₂ with an oxide layer of 75% P and 25% In", "family": "dipole layers between amorphous silica and largely crystalline hafnia", "design": {"dopant": "P", "codopant": "In", "share": 25}, "added_cations_1e14_per_cm2": {"In": 1.81, "P": 5.44}, "method": "Learned potentials made this structure. NEP89 quenched the two films, and PET-MAD relaxed them, and then, with every mass set to 25 u, melted the middle of the stack at 5000 K, held it at 3200 K for 4.5 ps, cooled it to 1400 K in 9 ps and then to 100 K, and relaxed it. r²SCAN at 500 eV (PAW, Γ point, dipole correction) then relaxed it for up to 12 steps, towards 0.12 eV/Å. Atoms tagged 0 stayed where the potentials put them, and those tagged 2 moved as one body. The undoped stacks' and crystalline oxides' values were calculated beforehand in the DFT code, with the same PAW files. A threshold shift is the vacuum step of a blank, which is the same stack with a layer of HfO₂, less this stack's. In trials with P alone, no chain of bonds joined the silica to the hafnia in 3 of 16 cells. The shift of such a cell is that of two separate faces with the oxide between them, and not of a bonded gate stack.", "check_against_measurements": "This method missed its check: for six elements, differences between mean shifts were 0.32 V off, where 0.25 was allowed and predicting no change gives 0.44. That supports a large change's direction, and not its size. The other quantities are unchecked. No measured shift was compared for In. No measured shift was compared for P.", "limits": "There is no silicon channel, gate metal or fixed charge, and the layer was put at the interface by hand. The potentials have no explicit long-range electrostatics. PET-MAD's energies favour large dipoles more than r²SCAN's do, so it probably exaggerates differences between layers. The slab's free faces can set its gap. The melt's height is fixed by an assumed volume for each oxide, which the added thickness mostly repeats.", "note": "This is one small glass. Its step scatters from glass to glass by 0.6 to 1.2 V, depending on the layer, so only the mean of many is a prediction. A state's shares are as the DFT code divides it among the atoms, and another division would give other shares.", "zero_of_the_shifts": "The blank only adds HfO₂ to HfO₂, which should shift nothing, yet its vacuum step lies 0.26 ± 0.05 V from that of the stack with no layer, for an unknown cause. So the zero of these shifts is unsure by about that much, and those from the blank were mostly more negative than the measured ones.", "threshold_shift_of_all_cells_V": {"mean": -0.354, "standard_error": 0.098, "cells": 124, "mean_from_the_stack_with_no_layer": -0.081}, "r2SCAN": {"vacuum_step_hafnia_less_silica_eV": -1.417, "slab_gap_eV": 3.633, "highest_filled_state_shares": {"O": 0.94, "Si": 0.0, "Hf": 0.06, "In": 0.0, "P": 0.0}, "lowest_empty_state_shares": {"O": 0.52, "Si": 0.0, "Hf": 0.11, "In": 0.34, "P": 0.04}, "threshold_shift_V": 0.021, "largest_force_left_eV_per_angstrom": 0.093, "dopants": {"In": {"effective_coordination_number": 4.63, "oxygen_bond_angstrom": 2.116, "share_of_its_oxygens_on_Si": 0.0, "share_of_its_oxygens_on_Hf": 0.44}, "P": {"effective_coordination_number": 3.89, "oxygen_bond_angstrom": 1.539, "share_of_its_oxygens_on_Si": 0.09, "share_of_its_oxygens_on_Hf": 0.55}}, "Si_O_Si_bridges": 47, "oxygens_on_one_Si": 2, "O_O_bonds": 0}, "structure_from_the_learned_potentials": {"cell_angstrom": [10.5, 10.5, 30.0], "elements": "O O Si O Si O O O O O Si Si O O O O O O O Si O O Si O O O O O Si O O O O Si O Si O Si O O Si O O O Si O O O Si O Si Si Si Si Si O O O O O O O O O Si Si Si Si O Si O Si O O O Hf O O O O O O O Hf Hf O O O O O Hf Hf O O O O O O Hf Hf O O Hf O Hf O O Hf Hf O Hf Hf O O Hf O Hf O O Hf O O O O O O Hf O Hf O O Hf O O O Hf O Hf Hf O O Hf Hf O O O O In O In O O O O O P O P P O O P P O O P O O O O", "tags": "11101100100001111100010011001010101110101001101101000000001100000111111121221212111222211121221111211111122112211222122221212222112211121122211211111111111111111111111111", "positions_angstrom": [[1.995, 3.396, 11.9], [10.208, 4.704, 9.5], [2.033, 0.639, 9.528], [2.556, 7.418, 8.7], [1.07, 2.085, 12.032], [7.586, 1.593, 13.369], [2.048, 0.667, 7.874], [3.734, 3.728, 5.94], [1.687, 9.57, 9.802], [0.396, 8.59, 7.656], [4.088, 7.032, 8.35], [5.14, 9.681, 6.821], [4.251, 5.845, 7.263], [1.811, 1.128, 13.165], [4.495, 9.971, 10.971], [8.089, 3.986, 12.439], [0.141, 7.379, 9.884], [0.747, 5.658, 11.69], [7.866, 5.01, 7.551], [4.957, 4.532, 6.624], [5.914, 10.472, 8.023], [8.194, 0.037, 9.264], [1.022, 4.642, 8.514], [4.654, 8.32, 7.56], [6.103, 1.504, 10.127], [6.58, 8.77, 10.207], [7.579, 8.41, 7.852], [7.849, 2.363, 8.29], [8.579, 2.459, 12.421], [9.134, 9.117, 5.779], [10.155, 2.356, 12.763], [1.551, 3.405, 7.602], [7.183, 4.217, 9.922], [1.189, 8.236, 9.004], [6.457, 9.825, 12.707], [10.137, 5.993, 10.545], [4.976, 7.716, 12.098], [7.139, 3.821, 8.37], [3.435, 5.591, 11.787], [9.204, 5.132, 5.408], [2.105, 4.87, 11.26], [6.347, 9.361, 5.746], [3.873, 10.435, 6.148], [2.214, 4.84, 9.616], [5.676, 9.029, 11.528], [7.524, 7.031, 5.665], [6.069, 5.47, 11.81], [0.967, 1.396, 10.551], [2.306, 0.413, 6.29], [3.408, 1.432, 10.015], [7.704, 5.474, 6.002], [7.001, 9.549, 8.846], [0.225, 5.644, 5.796], [2.143, 3.384, 6.06], [7.676, 8.526, 6.226], [5.615, 3.677, 7.841], [6.231, 4.824, 5.596], [2.024, 1.841, 5.556], [4.819, 6.576, 9.716], [8.559, 1.947, 10.897], [0.423, 7.21, 5.34], [0.58, 5.734, 7.389], [1.295, 9.807, 5.624], [1.266, 4.502, 5.231], [0.193, 8.676, 6.064], [4.796, 6.314, 11.33], [7.498, 4.966, 11.312], [7.672, 1.504, 9.659], [8.621, 6.125, 11.07], [6.178, 0.789, 13.37], [5.026, 1.518, 12.439], [4.734, 1.064, 10.872], [9.182, 6.816, 22.934], [9.211, 7.839, 19.166], [7.433, 9.568, 24.708], [5.685, 8.28, 24.328], [2.074, 7.868, 19.113], [2.187, 4.296, 22.745], [0.41, 8.105, 20.947], [3.936, 1.886, 24.767], [7.453, 2.825, 20.326], [5.66, 0.431, 19.344], [7.273, 2.904, 17.59], [9.189, 3.037, 24.332], [0.434, 0.452, 23.234], [5.69, 4.288, 22.748], [0.438, 1.886, 24.761], [0.295, 2.886, 20.462], [0.447, 0.079, 21.117], [9.062, 0.19, 19.017], [9.183, 8.28, 24.327], [0.393, 6.65, 19.503], [3.93, 9.57, 24.702], [7.434, 7.128, 24.755], [4.019, 2.88, 20.61], [3.774, 0.255, 21.078], [4.229, 5.501, 20.943], [7.197, 8.171, 20.537], [7.434, 5.697, 23.228], [7.576, 6.631, 19.258], [7.481, 0.168, 21.112], [2.167, 5.339, 19.247], [5.705, 9.445, 20.733], [0.425, 5.356, 21.132], [2.047, 9.343, 20.623], [3.932, 7.13, 24.754], [3.934, 4.325, 24.7], [2.03, 3.82, 20.48], [7.471, 1.227, 18.926], [0.43, 9.571, 24.699], [3.933, 5.699, 23.228], [5.686, 6.896, 16.332], [5.771, 4.727, 16.416], [7.438, 1.884, 24.769], [3.935, 0.452, 23.24], [0.436, 4.327, 24.696], [3.75, 6.725, 19.315], [5.688, 9.538, 22.75], [2.185, 6.818, 22.93], [5.689, 3.034, 24.335], [2.187, 1.566, 22.946], [5.628, 7.18, 18.444], [5.684, 6.812, 22.938], [9.183, 5.268, 19.206], [2.182, 9.542, 22.744], [9.187, 4.291, 22.745], [2.187, 3.038, 24.33], [5.688, 1.563, 22.953], [3.816, 1.316, 19.262], [6.829, 0.277, 17.099], [9.185, 1.567, 22.948], [7.436, 0.449, 23.241], [2.362, 2.656, 18.645], [3.532, 6.64, 17.126], [4.054, 8.253, 20.603], [2.183, 8.282, 24.324], [7.337, 5.426, 21.068], [5.713, 4.022, 20.751], [0.434, 5.701, 23.223], [7.439, 4.324, 24.703], [9.178, 9.542, 22.748], [9.238, 9.435, 20.572], [9.192, 3.97, 20.682], [0.435, 7.131, 24.75], [4.787, 2.862, 17.76], [7.737, 6.601, 17.113], [0.517, 8.875, 16.628], [2.166, 10.046, 16.878], [5.496, 8.897, 16.078], [2.834, 3.016, 16.672], [2.4, 4.784, 15.781], [4.125, 6.483, 14.854], [0.413, 6.428, 17.384], [9.591, 7.275, 15.422], [2.832, 10.142, 14.828], [6.033, 3.778, 17.567], [2.372, 10.445, 18.882], [5.59, 10.409, 16.322], [8.355, 6.19, 15.694], [3.443, 2.229, 14.768], [1.47, 1.386, 15.857], [0.397, 7.412, 16.269], [2.947, 6.187, 15.755], [6.075, 4.701, 18.847], [5.678, 0.607, 14.917], [2.429, 1.1, 14.598], [7.174, 6.714, 14.853], [1.693, 7.107, 15.35], [8.87, 4.836, 15.554], [4.272, 0.348, 17.048]]}, "structure_after_r2SCAN": {"cell_angstrom": [10.5, 10.5, 30.0], "elements": "O O Si O Si O O O O O Si Si O O O O O O O Si O O Si O O O O O Si O O O O Si O Si O Si O O Si O O O Si O O O Si O Si Si Si Si Si O O O O O O O O O Si Si Si Si O Si O Si O O O Hf O O O O O O O Hf Hf O O O O O Hf Hf O O O O O O Hf Hf O O Hf O Hf O O Hf Hf O Hf Hf O O Hf O Hf O O Hf O O O O O O Hf O Hf O O Hf O O O Hf O Hf Hf O O Hf Hf O O O O In O In O O O O O P O P P O O P P O O P O O O O", "tags": "11101100100001111100010011001010101110101001101101000000001100000111111121221212111222211121221111211111122112211222122221212222112211121122211211111111111111111111111111", "positions_angstrom": [[2.06, 3.388, 11.858], [10.206, 4.694, 9.496], [2.04, 0.639, 9.507], [2.556, 7.418, 8.7], [1.11, 2.09, 11.94], [7.681, 1.606, 13.301], [2.048, 0.667, 7.874], [3.734, 3.728, 5.94], [1.685, 9.575, 9.803], [0.396, 8.59, 7.656], [4.088, 7.032, 8.35], [5.14, 9.681, 6.821], [4.251, 5.845, 7.263], [1.854, 1.016, 12.948], [4.516, 9.984, 10.952], [8.107, 4.009, 12.401], [0.155, 7.371, 9.889], [0.729, 5.622, 11.688], [7.866, 5.01, 7.551], [4.957, 4.532, 6.624], [5.914, 10.472, 8.023], [8.203, 0.024, 9.27], [1.022, 4.642, 8.514], [4.654, 8.32, 7.56], [6.131, 1.497, 10.086], [6.58, 8.747, 10.183], [7.579, 8.41, 7.852], [7.849, 2.363, 8.29], [8.652, 2.503, 12.37], [9.134, 9.117, 5.779], [10.227, 2.409, 12.705], [1.551, 3.405, 7.602], [7.167, 4.231, 9.915], [1.189, 8.236, 9.004], [6.528, 9.845, 12.634], [10.133, 5.989, 10.536], [4.984, 7.742, 12.085], [7.139, 3.821, 8.37], [3.413, 5.641, 11.77], [9.204, 5.132, 5.408], [2.108, 4.877, 11.246], [6.347, 9.361, 5.746], [3.873, 10.435, 6.148], [2.213, 4.856, 9.605], [5.694, 9.038, 11.501], [7.524, 7.031, 5.665], [6.057, 5.478, 11.802], [0.955, 1.451, 10.446], [2.306, 0.413, 6.29], [3.419, 1.426, 9.997], [7.704, 5.474, 6.002], [7.001, 9.549, 8.846], [0.225, 5.644, 5.796], [2.143, 3.384, 6.06], [7.676, 8.526, 6.226], [5.615, 3.677, 7.841], [6.231, 4.824, 5.596], [2.024, 1.841, 5.556], [4.824, 6.585, 9.713], [8.609, 1.985, 10.85], [0.423, 7.21, 5.34], [0.58, 5.734, 7.389], [1.295, 9.807, 5.624], [1.266, 4.502, 5.231], [0.193, 8.676, 6.064], [4.792, 6.337, 11.327], [7.489, 4.992, 11.294], [7.702, 1.501, 9.647], [8.612, 6.145, 11.039], [6.273, 0.822, 13.268], [5.101, 1.546, 12.375], [4.761, 1.074, 10.831], [9.459, 6.744, 22.456], [9.468, 7.785, 18.687], [7.709, 9.496, 24.229], [5.962, 8.208, 23.849], [2.346, 7.887, 18.53], [2.464, 4.224, 22.266], [0.709, 8.034, 20.432], [4.213, 1.814, 24.288], [7.762, 2.793, 19.852], [5.939, 0.588, 19.018], [7.434, 2.727, 17.067], [9.465, 2.965, 23.854], [0.711, 0.38, 22.755], [5.967, 4.216, 22.269], [0.715, 1.814, 24.283], [0.574, 2.853, 20.029], [0.709, 0.01, 20.666], [9.389, 0.146, 18.561], [9.46, 8.208, 23.848], [0.665, 6.609, 18.976], [4.206, 9.498, 24.224], [7.71, 7.056, 24.276], [4.284, 2.849, 20.159], [4.037, 0.191, 20.621], [4.508, 5.464, 20.444], [7.384, 8.14, 19.949], [7.711, 5.625, 22.749], [7.844, 6.573, 18.741], [7.784, 0.096, 20.639], [2.433, 5.331, 18.757], [5.964, 9.46, 20.255], [0.703, 5.324, 20.642], [2.316, 9.294, 20.15], [4.208, 7.058, 24.275], [4.211, 4.253, 24.221], [2.294, 3.817, 20.026], [7.783, 1.174, 18.481], [0.707, 9.499, 24.22], [4.209, 5.627, 22.749], [5.942, 6.751, 15.791], [6.007, 4.601, 15.91], [7.715, 1.812, 24.29], [4.212, 0.38, 22.761], [0.713, 4.255, 24.217], [4.024, 6.691, 18.798], [5.965, 9.466, 22.271], [2.462, 6.746, 22.451], [5.965, 2.962, 23.856], [2.464, 1.494, 22.467], [5.887, 7.024, 17.889], [5.961, 6.74, 22.459], [9.471, 5.224, 18.707], [2.458, 9.47, 22.266], [9.463, 4.219, 22.266], [2.464, 2.966, 23.852], [5.964, 1.491, 22.474], [4.041, 1.286, 18.816], [7.078, -0.039, 16.845], [9.462, 1.494, 22.47], [7.713, 0.377, 22.762], [2.584, 2.668, 18.257], [3.766, 6.592, 16.614], [4.335, 8.233, 20.046], [2.46, 8.21, 23.845], [7.606, 5.386, 20.567], [5.985, 3.956, 20.266], [0.71, 5.629, 22.744], [7.716, 4.252, 24.224], [9.455, 9.469, 22.269], [9.52, 9.379, 20.087], [9.479, 3.941, 20.202], [0.712, 7.059, 24.271], [4.944, 2.758, 17.23], [8.012, 6.52, 16.591], [0.679, 8.825, 16.049], [2.368, 9.853, 16.578], [5.746, 8.762, 15.569], [2.907, 3.015, 16.286], [2.561, 4.754, 15.313], [4.361, 6.345, 14.356], [0.66, 6.394, 16.856], [9.844, 7.148, 14.852], [3.06, 10.074, 14.542], [6.218, 3.638, 17.056], [2.508, 10.5, 18.509], [5.816, 10.21, 16.058], [8.63, 6.062, 15.19], [3.519, 2.173, 14.458], [1.619, 1.241, 15.613], [0.627, 7.354, 15.719], [3.169, 6.128, 15.257], [6.3, 4.547, 18.338], [5.806, 0.66, 14.821], [2.55, 0.998, 14.347], [7.443, 6.536, 14.326], [1.948, 7.079, 14.824], [9.164, 4.712, 15.113], [4.519, 0.014, 16.877]]}, "run_times": ["melt and quench of 2 cells with the learned potential PET-MAD, 64 runs (170 atoms): 2,141 to 4,055 s each on 4 vCPUs (AMD EPYC, Intel Xeon).", "r²SCAN relaxation, 128 runs (170 atoms): 120 to 1,456 s each on 16 vCPUs (AMD EPYC, Intel Xeon).", "HSE06 single point, 4 runs (170 atoms): 403 to 1,291 s each on 16 vCPUs (AMD EPYC, Intel Xeon)."]}